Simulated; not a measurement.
{"property": "XPS core-level shifts at a defect", "host": "wurtzite GaN", "formula": "GaN", "space_group": "P6_3mc", "defect": "In on a site of Ga next to an interstitial Be", "symbol": "In_Ga–Be_i(+2)", "charge": 2, "series": ["Core-level shifts of Be in wurtzite GaN", "Core-level shifts of In in wurtzite GaN", "Core-level shifts of the host's atoms around a guest on a site of Ga next to an interstitial Be in wurtzite GaN"], "method": "Every value is calculated by DFT, and not measured, in the plane-wave PAW program VASP 6.6.1. The cell has 156 sites, on a lattice from r²SCAN in our DFT code, with one mean-value k-point, a cutoff of 410 eV, a finer grid for the density than usual and the PAW files Be_GW, Ga_d_GW, In_d and N. The start is the lowest state of this charge in an earlier search of many sites, shapes and spins, in r²SCAN and HSE06. Its relaxation is in the meta-GGA r²SCAN, as a closed shell. That state's bonds, charges and core levels are used to choose at most three atoms, within 5.5 Å of the defect. On that structure, r²SCAN, the screened hybrid HSE06 and the GGA PBEsol give each one's binding energy as the difference of two total energies (ΔSCF), without and with a whole core hole. Its electron leaves the cell, the valence electrons relax, and the atoms and the other core electrons are held. The hole has no spin, and there is no spin–orbit coupling. Such an energy holds a constant of the PAW file, so only its shift is given, from a reference in the same supercell. Our own code aligns each cell with the perfect one by its far atoms' core levels, and takes out the potential of a charged defect's images, as Kumagai and Oba's point charges (Phys. Rev. B 89, 195205) in the crystal's calculated static permittivity. Bader charges are from critic2, with the smooth valence density summed in the whole density's basins, so they can differ from all-electron ones. The warm-ups start from neutral atoms' density, which in a charged cell draws a harmless warning from VASP's mixer (BRMIX).", "definitions": "A positive shift is to a higher binding energy. It's that between two peaks of one sample, with one Fermi level, in the limit of few defects. A defect that moves the Fermi level also moves all the peaks together, which isn't counted. A charged defect's own potential is counted, with no screening by free carriers or by a nearby defect of the other sign. The initial-state part is from the Kohn–Sham core level in the ground state, and the screening part is the rest, which is negative where the electrons screen the hole better than at the reference. The final state is the one that an SCF with a closed shell reached, and there are no satellites, widths or intensities. Few atoms lie beside a dilute defect, so a shift doesn't show that its peak could be seen. A small v is a vacancy.", "lab_check": "This method missed its lab check, whose mark was a mean miss of 25%. On 36 shifts of a host's atom with one or two known bonds changed, r²SCAN's mean miss was 0.63 eV, or 56% of the measured shifts' mean size (59% in HSE06 and 52% in PBEsol). Of the 34 that were measured at 0.3 eV or more, it gave 33 the right sign and 1 almost no shift, but it gave the smaller shift of Si–H in silicon the wrong sign. All are lines of O, C, Si, Ge or As, so no metal's line was checked, and none was measured at a lone defect in a bulk crystal. They are of the same bond at a surface, at an interface or in a film, where its strain, screening and charge differ. Our shift was too large in 13 of the 14 where our defect was charged (mostly O–H), and too small in 15 of the 22 where it was neutral. On 6 shifts between two forms of a guest, mostly in heavily doped or implanted samples, r²SCAN's mean miss was 2.55 eV (89%), with every sign right. Most of that miss is from two shifts in SiO₂ between forms of opposite charge, which it made about 2.5 times too large.", "known_error": "In our tests in r²SCAN, a cell about twice as large moved 35 shifts at 16 charged defects by a mean 0.02 eV (1.5% of their mean size) and at most 0.08, and 12 shifts at 6 neutral ones by a mean 0.04 eV (6%) and at most 0.15, at a deep defect in silicon. A cutoff of 600 eV with harder PAW files for the light elements moved 20 shifts by a mean 0.01 eV (0.7%). Like atoms' core levels in the perfect cells differ by up to 0.04 eV, and mostly by under 0.01, so a shift of under 0.1 eV means little. Searching 61 defects again, with three times the random moves, found a lower state at 7 of their 183 stable charges (4%).", "notes": ["For Be 1s, r²SCAN's initial-state shifts are rough, and so are its screening parts. The whole shifts aren't affected."], "lines": [{"line": "Be 1s", "atom": "Be1", "which": "the defect's own Be", "Bader_charge_in_r²SCAN_e": 1.68, "against": "the line of Be_Ga(-1) in the same crystal", "shift_eV": {"r²SCAN": 2.57, "HSE06": 2.66, "PBEsol": 2.48}, "agreement_between_methods": "The three methods agree on the sign. They span 0.18 eV, or 7% of their mean size.", "parts_in_r²SCAN_eV": {"screening": 0.0}, "alignment_and_images_included_in_r²SCAN_eV": 1.14, "reference_sites_in_r²SCAN": [{"neighbours": "4 N at 1.82 to 1.83 Å", "Bader_charge_e": 1.71}]}, {"line": "In 3d", "atom": "In2", "which": "the defect's own In", "neighbours_in_r²SCAN": "4 N at 2.09 to 2.21 Å", "Bader_charge_in_r²SCAN_e": 1.57, "against": "the line of In_Ga(0) in the same crystal", "shift_eV": {"r²SCAN": 1.03, "HSE06": 1.05, "PBEsol": 0.99}, "agreement_between_methods": "The three methods agree on the sign. They span 0.06 eV, or 6% of their mean size.", "parts_in_r²SCAN_eV": {"initial_state": 1.01, "screening": 0.02}, "alignment_and_images_included_in_r²SCAN_eV": 0.67, "reference_sites_in_r²SCAN": [{"neighbours": "4 N at 2.10 to 2.11 Å", "Bader_charge_e": 1.55}]}, {"line": "N 1s", "atom": "N3", "which": "the N whose bonds the defect changes most, or one of several such, which is on or near a site of its own, 1.6 Å from the nearest part of the defect", "neighbours_in_r²SCAN": "1 Be at 1.63 Å, 3 Ga at 2.02 to 2.03 Å and 1 In at 2.21 Å", "Bader_charge_in_r²SCAN_e": -1.84, "against": "the line of N in the perfect crystal", "shift_eV": {"r²SCAN": 1.27, "HSE06": 1.32, "PBEsol": 1.2}, "agreement_between_methods": "The three methods agree on the sign. They span 0.12 eV, or 9% of their mean size.", "parts_in_r²SCAN_eV": {"initial_state": 1.3, "screening": -0.03}, "alignment_and_images_included_in_r²SCAN_eV": 0.76, "reference_sites_in_r²SCAN": [{"neighbours": "4 Ga at 1.95 Å", "Bader_charge_e": -1.61}]}], "structure_in_r²SCAN": {"shape": "One In lies on a 4-fold site of Ga, with 4 N at 2.09 to 2.21 Å. Those two atoms are 3.82 Å apart.", "largest_force_eV_per_Å": 0.03, "triplet_above_the_closed_shell_at_this_structure_and_k_point_eV": 3.06, "nearest_and_most_shifted_atoms": {"columns": "atom, x, y and z (Å from the defect's middle), Bader charge (e), and initial-state shift (eV; Be 1s, Ga 2p, In 3d and N 1s) from its own site in the perfect crystal, or for one of the defect's own atoms from its reference", "rows": ["In2 -1.613 -0.928 0.436 +1.57 +1.01", "N3 0.208 0.117 -0.243 -1.84 +1.30", "N4 3.031 0.074 -0.196 -1.84 +1.41", "N5 1.579 2.584 -0.195 -1.84 +1.40", "N6 -1.617 -2.912 -0.232 -1.59 +0.55", "N7 -3.333 0.060 -0.234 -1.59 +0.54", "N8 -1.618 -0.932 2.542 -1.59 +0.59", "Ga9 3.333 1.923 0.603 +1.58 +1.34", "Ga10 1.587 -1.116 0.580 +1.58 +1.35", "Ga11 -0.172 1.927 0.579 +1.58 +1.35", "Ga12 3.175 -0.038 -2.234 +1.59 +0.99", "Ga13 1.551 2.766 -2.232 +1.59 +0.99", "Ga14 -0.048 -0.026 -2.251 +1.60 +1.01", "N15 3.150 1.820 -2.782 -1.61 +0.77", "N16 1.560 -0.951 -2.790 -1.61 +0.78"]}, "references": {"Be_Ga(-1)": "One Be lies on a 4-fold site of Ga, with 4 N at 1.82 to 1.83 Å.", "In_Ga(0)": "One In lies on a 4-fold site of Ga, with 4 N at 2.10 to 2.11 Å."}, "primitive_cell_Å": ["3.1839 0.0000 0.0000", "-1.5920 2.7574 0.0000", "0.0000 0.0000 5.1846"], "supercell_matrix": [[3, -1, 1], [-2, -3, 2], [1, -2, -2]], "nearest_image_Å": 12.6}, "run_times": ["r²SCAN relaxation in VASP, with core levels and a triplet's single point, 3 runs (156 to 157 atoms): 733 to 1,068 s each on 16 vCPUs (AMD EPYC).", "r²SCAN relaxation of the perfect cell in VASP, with core levels (156 atoms): 701 s on 16 vCPUs (AMD EPYC).", "r²SCAN single point in VASP, and its Bader charges in critic2, 4 runs (156 to 157 atoms): 422 to 791 s each on 16 vCPUs (AMD EPYC).", "r²SCAN single points without a core hole and with each, in VASP, from a semilocal warm-up, 4 runs (156 to 157 atoms): 855 to 3,940 s each on 16 vCPUs (AMD EPYC, Intel Xeon).", "HSE06 single point without a core hole, in VASP, from a semilocal warm-up, 4 runs (156 to 157 atoms): 2,185 to 3,034 s each on 16 vCPUs (AMD EPYC, Intel Xeon).", "HSE06 single point with a core hole, in VASP, from a semilocal warm-up, 6 runs (156 to 157 atoms): 1,786 to 4,526 s each on 16 vCPUs (AMD EPYC, Intel Xeon).", "PBEsol single points without a core hole and with each, in VASP, from a semilocal warm-up, 4 runs (156 to 157 atoms): 486 to 1,083 s each on 16 vCPUs (AMD EPYC).", "PBEsol single point without a core hole, in VASP, from a semilocal warm-up (156 atoms): 181 s on 16 vCPUs (Intel Xeon)."]}